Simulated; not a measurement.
{"formula": "Pd2Au8In", "space_group": "C2/m", "property": "Mössbauer parameters", "of": {"nucleus": "197Au"}, "method": {"name": "r²SCAN", "program": "dft", "known_error": "Those of linear gold(I) were 11 to 38% too small, and those of square-planar gold(III) up to 1.9 mm/s off, most of all where the measured one is near zero."}, "notes": ["Spin–orbit coupling is left out, which can move the gradients at and beside Au and In. In our tests it moved some heavy elements' by next to nothing, and Bi's in Bi₂Se₃ by over half."], "caution": "Some of these results are doubtful; see the notes after them.", "values": {"sites": {"Au1": {"isomer_shift_mm_per_s": null, "quadrupole_splitting_mm_per_s": 0.5, "Vzz_1e21_V_per_m2": 4.54, "asymmetry": 0.54, "Vzz_axis": "along its bonds to Au and In"}, "Au2": {"isomer_shift_mm_per_s": null, "quadrupole_splitting_mm_per_s": 0.59, "Vzz_1e21_V_per_m2": 5.53, "asymmetry": 0.02, "Vzz_axis": "along a (along its bonds to Au and In)"}, "Au3": {"isomer_shift_mm_per_s": null, "quadrupole_splitting_mm_per_s": -0.5, "Vzz_1e21_V_per_m2": -4.58, "asymmetry": 0.45, "Vzz_axis": "at 39° to its shortest bond (to Pd)"}, "Au4": {"isomer_shift_mm_per_s": null, "quadrupole_splitting_mm_per_s": -0.6, "Vzz_1e21_V_per_m2": -5.67, "asymmetry": 0.1, "Vzz_axis": "at 40° to its shortest bond (to Pd)"}}}, "structure": {"cell": {"a": 14.689, "b": 4.142, "c": 6.513, "beta": 106.4}, "sites": [["Pd", "4i", 0.273, 0, 0.3628], ["Au", "4i", 0.0952, 0, 0.4561], ["Au", "4i", 0.1829, 0, 0.9105], ["Au", "4i", 0.3602, 0, 0.8088], ["Au", "4i", 0.4526, 0, 0.2739], ["In", "2a", 0, 0, 0]], "relaxed_in": "r²SCAN", "starting_structure": "a calculated one from the Alexandria database"}, "ground_state": {"method": "r²SCAN", "program": "dft", "energy_above_hull_meV_per_atom": 59, "magnetic_order": "none"}, "notes_on_the_results": {"notes": ["The parameters are for atoms at rest. Velocities are for the γ ray of 77.3 keV. The splitting has the sign of eQVzz, for the ground level's tabulated quadrupole moment Q of +547 mb (Stone, IAEA, INDC(NDS)-0833, 2021). A site's number counts its element's sites in the structure's order.", "At Au1 the isomer shift comes out as −0.16 mm/s.", "At Au2 the isomer shift comes out as −0.26 mm/s.", "At Au2, a coarser mesh of k-points changes the quadrupole splitting by 0.03 mm/s.", "At Au3 the isomer shift comes out as +0.09 mm/s.", "At Au4 the isomer shift comes out as −0.16 mm/s.", "By Löwdin's projections in the DFT code, Au2's d orbitals hold 9.75 electrons, and dxy + dx²−y² − (dxz + dyz)/2 − dz² is +0.03, with z along the axis of Vzz; Au3's d orbitals hold 9.73 electrons, and dxy + dx²−y² − (dxz + dyz)/2 − dz² is −0.02, with z along the axis of Vzz; Au4's d orbitals hold 9.74 electrons, and dxy + dx²−y² − (dxz + dyz)/2 − dz² is −0.02, with z along the axis of Vzz. These counts move charge from anions to cations, so they compare only between sites with like neighbours, and to about 0.03 electron. A positive imbalance makes Vzz more positive, but uneven p orbitals, which aren't counted, often outweigh it.", "The isomer shift is against a source in Pt, from the density at the nucleus by a straight line that is fitted to the measured shifts of 12 sites. It misses those by nearly a fifth of their range, so the shift isn't given as a value."]}, "run_times": {"this_property": ["r²SCAN single point with electric field gradients (11 atoms, 1,080 k-points): 28 s on 16 vCPUs (Intel Xeon).", "r²SCAN single point with electric field gradients on a coarser k-mesh as a check (11 atoms, 450 k-points): 2.2 min on 4 vCPUs (Intel Xeon).", "r²SCAN single point (11 atoms, 512 k-points): 22 s on 16 vCPUs (AMD EPYC).", "Together these used 22 vCPU-minutes."]}}